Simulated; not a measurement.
{"formula": "Mg3Sb2", "space_group": "P-3m1", "property": "point defect", "of": {"defect": "Sb vacancy"}, "method": {"name": "r²SCAN+rVV10 supercell at one k-point, searched from several starting structures in PBEsol, corrected for its size, and set against HSE06's band edges", "program": "VASP 6.6.1, with our DFT code for the band edges and the permittivity, and pydefect 0.10.1 for the correction", "known_error": "Seven anion vacancies' levels were 0.6 eV from measured ones on average; formation energies were 0.5 eV off for Schottky and Frenkel pairs, nearly all in halides, and a like calculation of neutral oxygen vacancies was 0.8 eV off."}, "notes": ["Charges from +3 to +1 were calculated, in a supercell of 50 atoms whose images lie 10.7 Å apart. There, at one mean-value k-point, away from Γ, VASP relaxed five defect structures with PBEsol, and then, with r²SCAN+rVV10, the best at each charge that the defect held. A relaxation stops, often at its first step in the second functional, once it is predicted to gain under 4 meV more in the first or 8 meV in the second, and that gain is counted. One that runs out of steps may have up to 50 meV left. The size correction (after Kumagai and Oba) uses a static permittivity of 25 to 27 by axis.", "The remaining notes are on the crystal's structure and ground state.", "A real form can lie above another if it is made at high pressure or temperature. DFT can also misrank two forms, as r²SCAN puts rutile above anatase, and hcp Co above bcc.", "Without spin–orbit coupling, a narrow gap in r²SCAN+rVV10 of a compound of Sb, Te, Hg or Tl can be too wide as well as too narrow.", "With spin–orbit coupling a gap in r²SCAN+rVV10 is usually too narrow, so it needn't be nearer the real one than the gap without."], "caution": "Some of these results are doubtful; see the notes after them.", "structure": {"cell": {"a": 4.554, "c": 7.216}, "sites": [["Mg", "1a", 0, 0, 0], ["Mg", "2d", "1/3", "2/3", 0.3666], ["Sb", "2d", "1/3", "2/3", 0.7721]], "relaxed_in": "r²SCAN+rVV10", "starting_structure": "a measured one from the Crystallography Open Database"}, "values": {"host_band_gap_eV": 0.62, "stable_charges": [1, 0], "further_charges_may_be_stable": true, "transition_levels": [{"charges": "+1/0", "above_valence_band_eV": 0.62, "below_conduction_band_eV": 0.0, "kind": "shallow donor"}], "formation_energy_with_fermi_level_at_valence_band_top_eV": {"+1": 0.99, "0": 1.61}, "formation_energy_with_fermi_level_in_mid_gap_eV": 1.3, "growth_for_these_energies": {"favours_the_defect": "most", "chemical_potentials_from_elements_at_0_K_eV": {"Sb": -1.22}, "in_equilibrium_with": ["elemental Mg"]}, "opposite_growth": {"chemical_potentials_from_elements_at_0_K_eV": {"Sb": 0.0}, "in_equilibrium_with": ["elemental Sb"], "adds_to_formation_energy_eV": 1.21}}, "ground_state": {"method": "r²SCAN+rVV10", "program": "our DFT code", "energy_above_hull_meV_per_atom": 7, "magnetic_order": "none"}, "notes_on_the_results": {"notes": ["Aligned by the mean electrostatic potential, HSE06's valence-band top lies 0.16 eV below r²SCAN+rVV10's, and its conduction-band bottom 0.06 eV below r²SCAN+rVV10's, whose gap is 0.52 eV with the supercell's settings. These values leave out spin–orbit coupling, which narrows the ground state's gap by 0.12 eV. Unless it is said below, a deep level stays put while those edges move, so its depth changes by that edge's shift.", "The level (+1/0) is shallow: no supercell had that charge, and a hydrogen-like model with a calculated band mass of 0.22 free-electron masses binds it by under 0.01 eV.", "At a charge of +1, its 7 nearest Mg (at first 2.81 to 3.10 Å away) move by up to 0.3 Å outwards and 0.4 Å inwards.", "No run was made at a charge of 0, so a deeper state there isn't ruled out. No run was made at a negative charge, since the search stops where PBEsol shows no level of the defect's own for more electrons, so such a state isn't ruled out.", "The remaining notes are on the crystal's structure and ground state.", "The crystal lies 7 meV per atom above another structure of this formula, one from the Materials Project in space group Ia-3."]}, "run_times": {"this_property": ["Our DFT code, r²SCAN single point, 2 runs (5 atoms): 3 s (100 k-points) and 4 s (320 k-points) on 4 vCPUs (AMD EPYC).", "Our DFT code, r²SCAN single point with band energies, 4 runs (5 atoms): from 4 s (240 k-points, bands at 12 k-points) to 7 s (240 k-points, bands at 118 k-points) on 4 vCPUs (AMD EPYC), summing to 23 s.", "Our DFT code, HSE06 single point with band energies (5 atoms, 144 k-points, bands at 2 k-points): 33 s on 16 vCPUs (AMD EPYC).", "Our DFT code, r²SCAN DFPT Γ-point phonons, permittivity and Born charges with their ground state (5 atoms, 144 k-points, 1,152-point k-mesh for the density and further k-points of its own for the field's response): 46 s on 16 vCPUs (AMD EPYC).", "pydefect, finite-size charge corrections, 6 runs: 2 to 3 s each on 4 vCPUs (AMD EPYC), summing to 16 s.", "Its runs, timed or not, include those on the perfect crystal, and any on an element, but not those behind its hull of competing phases."]}}